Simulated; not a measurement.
{"formula": "PdGa3Sn", "space_group": "P2_1/m", "property": "orbital make-up of the electronic states", "method": {"name": "r²SCAN, with Löwdin's projections of the states", "program": "our DFT code", "known_error": "In our tests on 61 crystals, our DFT code and VASP agreed within 0.05 eV on a centre and 1 point on a share nine times in ten, but another choice of orbitals often changes a share by 10 to 60% of itself, and typically moves a centre by 0.1 eV, or by 0.3 for an early metal's d and 0.7 for a metal's p."}, "notes": ["Our DFT code projects the states on free atoms' orbitals, made orthogonal by Löwdin's method, and our own script averages over energy, so counts and shares are approximate.", "A shell's centre is the mean energy of the middle 80% of its filled states, over all its element's atoms, and its marks are the means around their 10% and 90% points. Its count includes its share of the bonds, so a formally empty shell has one too.", "Energies are from the Fermi level, and states are counted down to −12 eV, or −17 for Ga 4s, Ga 4p, Sn 5s and Sn 5p. A shell may have gaps between its marks, so its centre is a mean and needn't be a level. Weight in a distant band can pull a mark far out, and the centre too.", "Densities of states are of both spins, and are converged to about 5%, except beside narrow peaks and in dips. Those at the Fermi level are averaged over about 0.1 eV, so beside a steep edge they take in its tail.", "The rest of the states lies in shells that aren't named, such as most elements' outer s, or in no orbital, as between the atoms. Most metals' empty p shells aren't projected on, so their neighbours' counts and shares take in part of that weight.", "These states are calculated without spin–orbit coupling, which would split Sn 5p.", "The remaining notes are on the crystal's structure and ground state.", "r²SCAN puts grey tin, the reference for Sn, about 0.1 eV per atom too far below white tin, the metal (against the real difference in Mehl et al., arXiv:2010.07168). So a metal's formation energy can be about 0.1 eV too high for each Sn atom, as our fit to measured intermetallics also finds, with a wide scatter. That changes its energy above the hull only where elemental Sn is a competing phase."], "values": {"filled_shells": {"Pd 4d": {"electrons_per_atom": 9.2, "centre_eV": -4.15, "lower_mark_eV": -5.9, "upper_mark_eV": -2.5}, "Ga 4s": {"electrons_per_atom": 1.2, "centre_eV": -6.23, "lower_mark_eV": -10.0, "upper_mark_eV": -1.4}, "Ga 4p": {"electrons_per_atom": 1.9, "centre_eV": -4.28, "lower_mark_eV": -9.1, "upper_mark_eV": -0.9}, "Sn 5s": {"electrons_per_atom": 1.5, "centre_eV": -6.66, "lower_mark_eV": -10.2, "upper_mark_eV": -1.8}, "Sn 5p": {"electrons_per_atom": 2.2, "centre_eV": -3.46, "lower_mark_eV": -8.4, "upper_mark_eV": -0.7}}, "states_at_the_fermi_level_per_eV_per_atom": 0.31, "mean_states_per_eV_per_atom_in_ranges_from_the_fermi_level": {"−1.5 to 0 eV": 0.34, "−0.3 to 0 eV": 0.28, "0 to 0.3 eV": 0.35, "0 to 1.5 eV": 0.39}, "shares_at_the_fermi_level_percent": {"Ga 4p": 37, "Sn 5p": 21, "Ga 4s": 19, "Pd 4d": 12, "Sn 5s": 6, "the rest": 5}, "states_at_the_fermi_level_per_eV_per_atom_of_its_element": {"Pd 4d": 0.18, "Ga 4s": 0.099, "Ga 4p": 0.19, "Sn 5s": 0.099, "Sn 5p": 0.32}}, "structure": {"cell": {"a": 6.345, "b": 3.944, "c": 8.004, "beta": 111.85}, "sites": [["Pd", "2e", 0.0043, 0.25, 0.2513], ["Ga", "2e", 0.1442, 0.25, 0.9822], ["Ga", "2e", 0.1581, 0.25, 0.6043], ["Ga", "2e", 0.5788, 0.25, 0.1513], ["Sn", "2e", 0.6447, 0.25, 0.6504]], "relaxed_in": "r²SCAN", "starting_structure": "a calculated one from the Alexandria database"}, "ground_state": {"method": "r²SCAN", "program": "our DFT code", "energy_above_hull_meV_per_atom": 99, "magnetic_order": "none"}, "notes_on_the_results": {"notes": ["Within 1.5 eV of the Fermi level the density of states, per eV and atom and averaged over about 0.1 eV, is highest (0.47) at the lower end of that range. Within 1.5 eV of the Fermi level it is lowest (0.27) at −0.35 eV."]}, "run_times": {"this_property": ["Our DFT code, r²SCAN single point with density of states (10 atoms, 270 k-points, 1,683-point k-mesh for the density of states): 39 s on 16 vCPUs (AMD EPYC)."]}}